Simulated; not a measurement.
{"material": "HfO2 with Se on 1.56% of the anion sites, stress-free", "series": ["Fluorite oxides with 1 Se on anion sites, in a cell of 32 formula units, stress-free: the host changes", "HfO2 with n Se on anion sites, in a cell of 32 formula units, stress-free: the number n changes"], "method": "Plane-wave PAW DFT in our DFT code, with static nuclei, in a neutral periodic cell of 32 formula units, Hf32O63Se. Structures were searched with the learned potential PET-MAD, which also proposed the steps, and relaxed on r²SCAN+rVV10's forces at the k-point (¼, ¼, ¼). Values in r²SCAN, PBEsol and LDA are each relaxed again in that functional, on its own lattice, and HSE06's are single points on the r²SCAN+rVV10 structures. Energies, gaps and charges are taken on four k-points that include Γ, after a search for lower electronic states, which also tries spin in the main method, and in the others if the gap is narrow. A gap is between the last filled and the first empty level there, a defect's included. The smooth cutoff is centred at 570 eV, or 510 eV in HSE06. The cell's edges are free and its angles held. The polar phase's long axis is a, its polar and spacer layers alternate along b, and its polar axis is c. Space groups are those of the pure oxides. The starting state was tested for a plateau by relaxing its atoms further, towards 0.001 eV/Å, and then its cell if they moved, and any fall of over 0.5 meV per formula unit was kept. The reversed states and any minimum on a route weren't tested so. Coordinations are Hoppe's effective ones, with their weighted bond lengths. The dopants' and vacancies' sites aren't searched again in the reversed state, so it can differ in energy. Uniform reversal is a climbing elastic band on which the rows of anions along c are held in step, as is the ions' net shift along a and b. The atoms are otherwise free. A barrier is its top over the starting state. That top wasn't tested for a second unstable direction, so a lower way may lie beside it. The polarisation is half the charge that a reversal moves along c, by Berry phases. Those phases, and the images' and the reversed state's energies, are at (¼, ¼, ¼). The steepest slope is the field along c at which the band's own path would run downhill throughout. Nothing is relaxed in a field, so it only estimates the intrinsic coercive field. Real films switch by nuclei and moving walls, at lower fields. The free path holds no atoms, and its barrier depends on the cell's size. It was searched with PET-MAD, on which its way between the saddles rests. The other methods have only the saddle that is highest in the main one.", "known_errors": ["The checks against measurements give mean differences, for r²SCAN+rVV10 unless another method is named. Our marks were set beforehand. A value's is in brackets, and changes between compositions or stresses have to be within 50% of their size, with 80% going the right way.", "The polarisation by the tetragonal route, against spontaneous ones inferred from Y-doped HfO2 films: 12% off on 3 values (mark 20%). This met our marks.", "That polarisation, against √3 times the remanent one of (111) HfO2 films with Ce, Y or Zr: 2.1 times as large on 5 values (mark 20%); the changes are 46% off; 2 of 2 go the right way. This missed our marks. A remanent value counts only the part of a film that is polar and switches.", "The steepest slope of a uniform reversal's energy against its polarisation, on the route where it's least, against the coercive fields along c of (111) HfO2 films with Ce, Y or Zr: 7.7 times as large on 5 values (mark 50%). This missed our marks. Films switch by nuclei and moving walls.", "Barriers have no measured values. Other dopants weren't checked, nor the effects of vacancies or strain.", "VASP's r²SCAN+rVV10 differs by 4% on 22 barriers (of 74 meV per formula unit on average).", "In undoped crystals, on 24 barriers (of 106 meV per formula unit on average), the differences from the RPA are 5% for r²SCAN+rVV10, 7% for r²SCAN, 5% for PBEsol, 9% for LDA and 12% for HSE06.", "The free path is searched twice, the second time harder, and the lower sound one is kept. ", "Our DFT code warns that the Berry phases' mesh is coarse, but 2×2×4 k-points changed 15 polarisations by 0.3% at most.", "Another quasi-random arrangement of the dopants changed 48 uniform barriers by 11% on average, and 37 meV per formula unit at most."], "starting_state": {"r²SCAN+rVV10": {"a_b_c_A": [5.253, 5.043, 5.055], "volume_per_cation_site_A3": 33.48, "by_element": {"Hf": {"coordination": 6.7, "bond_A": 2.137, "bader_charge_e": 2.72}, "O": {"coordination": 3.4, "bond_A": 2.135, "bader_charge_e": -1.36}, "Se": {"coordination": 3.4, "bond_A": 2.505, "bader_charge_e": -1.03}}, "mean_anion_shifts_from_fluorite_A": {"tetragonal_along_a": 0.358, "polar_along_c": 0.302, "antipolar_along_c": 0.303}}, "gap_eV": {"r²SCAN+rVV10": 3.7, "HSE06": 4.59}}, "uniform_reversal": {"by the tetragonal structure": {"motion": "The threefold oxygens go back through their fluorite sites, and the same layers end polar.", "barrier_meV_per_formula_unit": {"r²SCAN+rVV10": 104.4, "r²SCAN": 99.4, "PBEsol": 98.5, "LDA": 99.7, "HSE06": 95.6}, "polarisation_uC_per_cm2": {"r²SCAN+rVV10": 56.0, "r²SCAN": 53.9, "PBEsol": 56.3, "LDA": 58.8}, "steepest_slope_as_a_field_there_and_back_MV_per_cm": {"r²SCAN+rVV10": [16.3, 16.2], "r²SCAN": [14.7, 14.8], "PBEsol": [15.5, 15.5], "LDA": [17.1, 17.1]}, "reversed_state's_energy_meV_per_formula_unit": {"r²SCAN+rVV10": 0.0, "r²SCAN": 0.0, "PBEsol": 0.0, "LDA": 0.0}, "r²SCAN+rVV10": {"tetragonal_minimum": "none, so the band may pass by other structures", "anions'_mean_travel_against_the_cations_A": 0.603, "effective_charge_of_an_anion_over_that_travel_e": -1.94, "images": {"charge_switched_uC_per_cm2": [0.0, 7.5, 15.4, 24.0, 34.1, 47.1, 56.3, 65.2, 78.0, 88.0, 96.7, 104.5, 112.0], "energy_meV_per_formula_unit": [0.0, 10.4, 35.0, 63.3, 85.4, 96.4, 104.4, 96.5, 85.5, 63.2, 34.8, 10.5, 0.0], "largest_force_left_eV_per_A": 0.07}}, "top": {"r²SCAN+rVV10": {"a_b_c_A": [5.237, 5.081, 5.075], "volume_per_cation_site_A3": 33.77, "by_element": {"Hf": {"coordination": 6.2, "bond_A": 2.127, "bader_charge_e": 2.72}, "O": {"coordination": 3.1, "bond_A": 2.126, "bader_charge_e": -1.37}, "Se": {"coordination": 3.8, "bond_A": 2.51, "bader_charge_e": -1.05}}, "mean_anion_shifts_from_fluorite_A": {"tetragonal_along_a": 0.296, "polar_along_c": -0.001, "antipolar_along_c": 0.0}}, "gap_eV": {"r²SCAN+rVV10": 3.89, "HSE06": 4.83}}}, "with the layers changing roles": {"motion": "The spacer layers turn polar as the polar ones turn into spacers. Halfway is the Pbcn structure, or the tetragonal one where the antipolar shift vanishes.", "barrier_meV_per_formula_unit": {"r²SCAN+rVV10": 76.7, "r²SCAN": 50.9, "PBEsol": 75.7, "HSE06": 39.4}, "HSE06_along_the_band": {"about": "The r²SCAN+rVV10 top is image 4, where the start is 0. HSE06 was run on each inner image whose r²SCAN+rVV10 energy over the start is positive and exceeds 80% of HSE06's at that top, and its highest counts as its top. Its own path wasn't relaxed.", "energy_by_image_meV_per_formula_unit": {"2": 27.8, "3": 39.4, "4": 36.5, "5": 13.5, "6": -10.1, "7": -9.7, "8": 11.3, "9": 28.5, "10": 32.1, "11": 23.4}}, "polarisation_uC_per_cm2": {"r²SCAN+rVV10": 52.4, "r²SCAN": 50.2, "PBEsol": 52.8, "LDA": 55.4}, "steepest_slope_as_a_field_there_and_back_MV_per_cm": {"r²SCAN+rVV10": [13.0, 12.7], "r²SCAN": [15.5, 16.6], "PBEsol": [12.9, 12.3], "LDA": [15.3]}, "reversed_state's_energy_meV_per_formula_unit": {"r²SCAN+rVV10": 28.3, "r²SCAN": 23.7, "PBEsol": 25.5, "LDA": 29.6}, "antipolar_shift_near_halfway_A": {"r²SCAN+rVV10": 0.37, "r²SCAN": 0.37, "PBEsol": 0.36, "LDA": 0.34}, "r²SCAN+rVV10": {"anions'_mean_travel_against_the_cations_A": 0.565, "effective_charge_of_an_anion_over_that_travel_e": -1.94, "images": {"charge_switched_uC_per_cm2": [0.0, 9.6, 20.6, 31.2, 40.6, 49.4, 55.0, 61.6, 67.0, 73.8, 84.4, 95.3, 104.9], "energy_meV_per_formula_unit": [0.0, 15.6, 45.0, 67.7, 76.7, 67.0, 52.4, 52.1, 63.8, 69.8, 59.0, 38.5, 28.3], "largest_force_left_eV_per_A": 0.07}}, "top": {"r²SCAN+rVV10": {"a_b_c_A": [5.497, 5.028, 5.13], "volume_per_cation_site_A3": 35.45, "by_element": {"Hf": {"coordination": 5.8, "bond_A": 2.092, "bader_charge_e": 2.73}, "O": {"coordination": 2.9, "bond_A": 2.092, "bader_charge_e": -1.37}, "Se": {"coordination": 3.6, "bond_A": 2.538, "bader_charge_e": -1.08}}, "mean_anion_shifts_from_fluorite_A": {"tetragonal_along_a": 0.467, "polar_along_c": 0.095, "antipolar_along_c": 0.301}}, "gap_eV": {"r²SCAN+rVV10": 4.12, "HSE06": 5.0}}}, "across the cation planes": {"motion": "The threefold oxygens go on through a plane of cations, by the Pbcm structure. That moves charge the opposite way to the other two routes.", "barrier_meV_per_formula_unit": {"r²SCAN+rVV10": 142.4, "r²SCAN": 154.0, "PBEsol": 144.8, "LDA": 142.4, "HSE06": 169.7}, "polarisation_uC_per_cm2": {"r²SCAN+rVV10": 64.9, "r²SCAN": 66.4, "PBEsol": 64.7, "LDA": 64.3}, "steepest_slope_as_a_field_there_and_back_MV_per_cm": {"r²SCAN+rVV10": [15.5, 15.5], "r²SCAN": [16.3, 16.2], "PBEsol": [16.0, 16.0], "LDA": [16.4, 16.3]}, "reversed_state's_energy_meV_per_formula_unit": {"r²SCAN+rVV10": 0.1, "r²SCAN": 0.1, "PBEsol": 0.1, "LDA": 0.1}, "r²SCAN+rVV10": {"anions'_mean_travel_against_the_cations_A": 0.661, "effective_charge_of_an_anion_over_that_travel_e": -2.05, "images": {"charge_switched_uC_per_cm2": [0.0, 8.2, 19.3, 33.2, 64.9, 81.2, 96.8, 110.8, 121.9, 129.9], "energy_meV_per_formula_unit": [0.0, 10.5, 41.9, 86.5, 126.4, 142.4, 126.4, 86.3, 41.5, 10.2, 0.1], "largest_force_left_eV_per_A": 0.04}}, "top": {"r²SCAN+rVV10": {"a_b_c_A": [5.284, 4.998, 4.969], "volume_per_cation_site_A3": 32.81, "by_element": {"Hf": {"coordination": 6.1, "bond_A": 2.118, "bader_charge_e": 2.71}, "O": {"coordination": 3.1, "bond_A": 2.106, "bader_charge_e": -1.36}, "Se": {"coordination": 3.9, "bond_A": 2.576, "bader_charge_e": -1.08}}, "mean_anion_shifts_from_fluorite_A": {"tetragonal_along_a": 0.37, "polar_along_c": 0.621, "antipolar_along_c": 0.621}}, "gap_eV": {"r²SCAN+rVV10": 3.71, "HSE06": 4.55}}}}, "easiest_uniform_route": {"r²SCAN+rVV10": "with the layers changing roles", "r²SCAN": "with the layers changing roles", "PBEsol": "with the layers changing roles", "LDA": "by the tetragonal structure", "HSE06": "with the layers changing roles"}, "lowest_free_path_found": {"search": "PET-MAD relaxed 14 paths, towards 3 reversed states. The one that was kept, by its r²SCAN+rVV10 top, began as the route across the cation planes, taken by single rows of oxygen. It has 5 high summits in PET-MAD, of which r²SCAN+rVV10 refined 1.", "barrier_meV_per_formula_unit": {"r²SCAN+rVV10": 44.9, "r²SCAN": 45.1, "PBEsol": 41.4, "LDA": 43.8}, "PET-MAD": {"deepest_well_on_the_way_under_both_polar_states_meV_per_formula_unit": 16}, "r²SCAN+rVV10": {"barrier_eV_per_cell": 1.44, "barrier_over_the_lowest_uniform_one": 0.59, "rows_of_oxygen_at_the_top": {"under a fifth of the way": 4, "on their way": 4, "over four fifths of the way": 0}}, "top": {"r²SCAN+rVV10": {"a_b_c_A": [5.255, 5.021, 5.076], "volume_per_cation_site_A3": 33.48, "by_element": {"Hf": {"coordination": 6.6, "bond_A": 2.132, "bader_charge_e": 2.71}, "O": {"coordination": 3.3, "bond_A": 2.127, "bader_charge_e": -1.36}, "Se": {"coordination": 3.5, "bond_A": 2.528, "bader_charge_e": -1.05}}, "mean_anion_shifts_from_fluorite_A": {"tetragonal_along_a": 0.344, "polar_along_c": 0.442, "antipolar_along_c": 0.44}}, "gap_eV": {"r²SCAN+rVV10": 3.66, "HSE06": 4.55}}}, "changes": {"from": "HfO2, stress-free", "the barrier to uniform reversal by the tetragonal structure, in meV per formula unit": {"r²SCAN+rVV10": 18.8, "r²SCAN": 14.8, "PBEsol": 18.7, "LDA": 20.8, "HSE06": 15.4, "methods_agree_on_the_sign": "yes"}, "the barrier to uniform reversal with the layers changing roles, in meV per formula unit": {"HSE06": -12.6, "methods_agree_on_the_sign": "yes"}, "the barrier to uniform reversal across the cation planes, in meV per formula unit": {"r²SCAN+rVV10": -25.3, "r²SCAN": -28.0, "PBEsol": -25.7, "LDA": -23.8, "HSE06": -30.4, "methods_agree_on_the_sign": "yes"}, "the barrier on the lowest free path found, in meV per formula unit": {"r²SCAN+rVV10": -16.0, "r²SCAN": -20.3, "LDA": -15.9, "methods_agree_on_the_sign": "yes"}, "the polarisation that reverses by the tetragonal structure, in μC/cm²": {"r²SCAN+rVV10": 2.1, "r²SCAN": 1.7, "PBEsol": 1.9, "LDA": 1.9, "methods_agree_on_the_sign": "yes"}, "the polarisation that reverses across the cation planes, in μC/cm²": {"r²SCAN+rVV10": -3.3, "r²SCAN": -2.9, "PBEsol": -3.0, "LDA": -3.1, "methods_agree_on_the_sign": "yes"}}, "r²SCAN+rVV10_structure_at_the_top_with_the_layers_changing_roles": {"cell_A": [[10.994, 0.0, 0.0], [0.0, 10.056, 0.0], [0.0, 0.0, 10.261]], "fractional_positions": {"Hf": "0.0239 0.0080 0.0114; 0.0145 0.9929 0.5314; 0.9668 0.2546 0.2618; 0.9806 0.2468 0.7633; 0.0226 0.5021 0.0127; 0.0264 0.5084 0.5104; 0.9776 0.7458 0.2586; 0.9753 0.7482 0.7709; 0.1896 0.0292 0.2868; 0.2335 0.0049 0.7605; 0.2778 0.2468 0.0150; 0.2691 0.2537 0.5190; 0.2273 0.5092 0.2597; 0.2282 0.4979 0.7593; 0.2653 0.7337 0.9877; 0.2815 0.7460 0.5080; 0.5198 0.9973 0.0195; 0.5237 0.9964 0.5144; 0.4750 0.2528 0.2686; 0.4813 0.2382 0.7620; 0.5220 0.4972 0.0089; 0.5279 0.4992 0.5175; 0.4964 0.7265 0.2553; 0.4825 0.7443 0.7596; 0.7278 0.0020 0.2645; 0.7276 0.0044 0.7621; 0.7709 0.2387 0.0110; 0.7726 0.2522 0.5188; 0.7305 0.5008 0.2629; 0.7297 0.5022 0.7682; 0.7696 0.7511 0.0180; 0.7772 0.7450 0.5124", "O": "0.1496 0.1410 0.1237; 0.0599 0.1291 0.3838; 0.1537 0.1262 0.6202; 0.0946 0.1280 0.8681; 0.0661 0.4023 0.1798; 0.1733 0.3946 0.4230; 0.0754 0.3921 0.6729; 0.1757 0.3949 0.9283; 0.1544 0.6310 0.1161; 0.0947 0.6316 0.3676; 0.1672 0.6197 0.6127; 0.0979 0.6300 0.8694; 0.0628 0.9043 0.1819; 0.1723 0.8997 0.4439; 0.0735 0.8940 0.6897; 0.1733 0.8946 0.9247; 0.4239 0.1474 0.1111; 0.3230 0.1369 0.3683; 0.4012 0.1118 0.6248; 0.3438 0.1165 0.8758; 0.3200 0.3598 0.1764; 0.4231 0.3562 0.4343; 0.3268 0.3513 0.6800; 0.4258 0.3530 0.9195; 0.4063 0.6179 0.1116; 0.3475 0.6192 0.3627; 0.4135 0.6212 0.6141; 0.3468 0.6119 0.8587; 0.4386 0.8405 0.4372; 0.3218 0.8467 0.6821; 0.4280 0.8456 0.9205; 0.6622 0.1166 0.1162; 0.5738 0.1102 0.3601; 0.6521 0.1297 0.6206; 0.5926 0.1223 0.8722; 0.5717 0.3955 0.1772; 0.6705 0.3840 0.4195; 0.5772 0.3890 0.6775; 0.6760 0.3902 0.9278; 0.6527 0.6255 0.1224; 0.6015 0.6194 0.3742; 0.6657 0.6206 0.6182; 0.5913 0.6196 0.8656; 0.5893 0.8796 0.1695; 0.6794 0.8930 0.4295; 0.5794 0.8911 0.6768; 0.6751 0.8908 0.9208; 0.9057 0.1222 0.1207; 0.8237 0.1365 0.3668; 0.9014 0.1235 0.6236; 0.8452 0.1187 0.8705; 0.8192 0.3533 0.1707; 0.9193 0.3646 0.4249; 0.8273 0.3585 0.6787; 0.9259 0.3549 0.9240; 0.9040 0.6199 0.1182; 0.8446 0.6219 0.3685; 0.9155 0.6279 0.6198; 0.8406 0.6260 0.8709; 0.8241 0.8516 0.1796; 0.9257 0.8554 0.4234; 0.8296 0.8606 0.6721; 0.9235 0.8562 0.9323", "Se": "0.3325 0.8839 0.1740"}}, "run_times": ["tighter r²SCAN+rVV10 relaxations of the phases in our DFT code, 5 runs (96 atoms): 81 to 132 s each on 8 vCPUs (AMD EPYC 9755).", "one route's r²SCAN+rVV10 relaxations and elastic bands in our DFT code, with starts and steps from PET-MAD, 3 runs (96 atoms): 757 to 1,221 s each on 8 vCPUs (AMD EPYC 9755).", "a search for paths with PET-MAD, and its r²SCAN+rVV10 saddles in our DFT code, 2 runs (96 atoms): 1,286 to 2,373 s each on 16 vCPUs (AMD EPYC 9755).", "r²SCAN+rVV10 single points in our DFT code, with a search for lower electronic states and Bader charges (96 atoms): 2,748 s on 8 vCPUs (AMD EPYC 9755).", "the phases, bands and saddle relaxed again in r²SCAN, in our DFT code, with steps from PET-MAD (96 atoms): 2,488 s on 8 vCPUs (AMD EPYC 9755).", "tighter r²SCAN relaxations of the phases in our DFT code (96 atoms): 507 s on 8 vCPUs (AMD EPYC 9755).", "r²SCAN single points in our DFT code, with a search for lower electronic states (96 atoms): 1,239 s on 8 vCPUs (AMD EPYC 9755).", "the phases, bands and saddle relaxed again in PBEsol, in our DFT code, with steps from PET-MAD (96 atoms): 2,204 s on 8 vCPUs (AMD EPYC 9755).", "tighter PBEsol relaxations of the phases in our DFT code (96 atoms): 361 s on 8 vCPUs (AMD EPYC 9755).", "PBEsol single points in our DFT code, with a search for lower electronic states (96 atoms): 321 s on 8 vCPUs (AMD EPYC 9755).", "the phases, bands and saddle relaxed again in LDA, in our DFT code, with steps from PET-MAD (96 atoms): 2,115 s on 8 vCPUs (AMD EPYC 9755).", "tighter LDA relaxations of the phases in our DFT code (96 atoms): 246 s on 8 vCPUs (AMD EPYC 9755).", "LDA single points in our DFT code, with a search for lower electronic states (96 atoms): 290 s on 8 vCPUs (AMD EPYC 9755).", "HSE06 single points in our DFT code, with a search for lower electronic states, 2 runs (96 atoms): 81 to 108 s each on one H100.", "r²SCAN+rVV10 single points in our DFT code, with a search for lower electronic states and Berry phases (96 atoms): 3,593 s on 8 vCPUs (AMD EPYC 9755).", "r²SCAN single points in our DFT code, with a search for lower electronic states and Berry phases (96 atoms): 3,282 s on 8 vCPUs (AMD EPYC 9755).", "PBEsol single points in our DFT code, with a search for lower electronic states and Berry phases (96 atoms): 935 s on 8 vCPUs (AMD EPYC 9755).", "LDA single points in our DFT code, with a search for lower electronic states and Berry phases (96 atoms): 831 s on 8 vCPUs (AMD EPYC 9755)."]}